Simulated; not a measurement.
{"formula": "C8H9CuF8N4Sb", "space_group": "P4/nmm", "property": "relaxed structure and formation energy", "method": {"name": "r²SCAN+rVV10", "program": "dft", "known_error": "On molecular and organic crystals with hydrogen in our tests, none with a Hubbard U, it put 14 formation energies 0.1 eV per atom below their measured enthalpies, and made volumes 5% too small, on average. Its competing phases and elements may have used any of our builds. Put on one zero, their energies agreed within 0.13 meV per atom in nine of ten, but about one magnetic run in fifty ended in another state."}, "notes": ["A learned potential took the relaxation's first steps, and DFT finished it. No distortion of lower symmetry was looked for, except any that an order of spins or orbitals brings, so the crystal may be unstable against one.", "The values with spin–orbit coupling rest on a further run, with no atom moved and the spins started along c. All the others leave it out.", "The hull is built from a list of measured and predicted phases of these elements, in the same method. Most of those were relaxed by a learned potential and then loosely by DFT, which in a few left the potential's cell as it was.", "In our tests the cohesive energies of 22 transition metals missed by 0.4 eV per atom on average, and a compound carries its elements' errors in proportion.", "The formation energy leaves out zero-point energy, which matters with so much hydrogen.", "An organic compound can lie far above the hull and still keep, since its bonds change only over high barriers.", "The groups are judged by their atoms' distances, and leave out bonds to metals.", "A label such as H1 counts that element's sites, in the structure's order.", "Our list of phases has no other structure of this formula, so none was compared.", "Without a U, the gap in r²SCAN+rVV10 of a compound with moments on an open d shell can be several times too narrow.", "r²SCAN+rVV10 can choose the wrong magnetic order, or give one to a crystal that really has none."], "structure": {"origin_choice": 2, "cell": {"a": 9.603, "c": 6.79}, "sites": [["Cu", "2a", 0.75, 0.25, 0], ["Sb", "2c", 0.25, 0.25, 0.4369], ["C", "16k", 0.0326, 0.5694, 0.1649], ["N", "8g", 0.1013, 0.8987, 0], ["H", "2b", 0.75, 0.25, 0.5], ["H", "16k", 0.0607, 0.6248, 0.2976], ["F", "2c", 0.25, 0.25, 0.1586], ["F", "2c", 0.25, 0.25, 0.7157], ["F", "4f", 0.75, 0.25, 0.3333], ["F", "8i", 0.25, 0.0523, 0.4391]], "relaxed_in": "r²SCAN+rVV10", "before_relaxation": {"source": "a measured one from the Crystallography Open Database", "space_group": "P4/nmm", "origin_choice": 2, "cell": {"a": 9.704, "c": 6.854}, "sites": [["Cu", "2a", 0.75, 0.25, 0], ["Sb", "2c", 0.25, 0.25, 0.4461], ["C", "16k", 0.0345, 0.566, 0.1639], ["N", "8g", 0.1013, 0.8987, 0], ["H", "2b", 0.75, 0.25, 0.5], ["H", "16k", 0.057, 0.6113, 0.2826], ["F", "2c", 0.25, 0.25, 0.1731], ["F", "2c", 0.25, 0.25, 0.7197], ["F", "4f", 0.75, 0.25, 0.3333], ["F", "8i", 0.25, 0.0561, 0.4486]]}}, "values": {"formation_energy_eV_per_atom": -0.815, "energy_above_hull_meV_per_atom": 200, "cohesive_energy_eV_per_atom": 4.55, "band_gap_eV": 1.64, "gap_is_direct": false, "least_direct_gap_eV": 1.65, "density_g_per_cm3": 2.64, "volume_Å3_per_atom": 10.1, "magnetic_order": "antiferromagnetic", "kind_of_order_is_decided_in_this_method": true, "net_moment_μB_per_formula_unit": 0.0, "formation_energy_with_spin_orbit_eV_per_atom": -0.814, "band_gap_with_spin_orbit_eV": 1.63, "covalent_groups_of_non_metals_per_formula_unit": {"C4H4N2": 2, "FH": 1}, "dimensions_of_bonding": 3, "is_polar": false, "nearest_neighbours_Å": {"C–H": 1.08, "H–F": 1.13, "C–N": 1.34, "Sb–F": 1.89, "Cu–N": 2.02}, "neighbours": {"Cu": "4 N at 2.02 Å and 2 F at 2.26 Å [CuN₄F₂ octahedron, uneven bonds]", "Sb": "6 F (2 at 1.89 and 4 at 1.90 Å) [SbF₆ octahedron]", "C": "1 H at 1.08 Å, 1 N at 1.34 Å and 1 C at 1.38 Å (N–C–C 121°)", "N": "2 C at 1.34 Å (118° apart) and 1 Cu at 2.02 Å", "H1": "2 F at 1.13 Å (180° apart)", "H2": "1 C at 1.08 Å", "F1, F2 and F4": "1 Sb at 1.89 to 1.90 Å", "F3": "1 H at 1.13 Å and 1 Cu at 2.26 Å"}, "lowest_mixture_of_other_formulas": [{"formula": "NH4SbF6", "space_group": "C2/c", "share_of_atoms": 0.387, "formation_energy_eV_per_atom": -1.826, "structure_is_by_analogy": true}, {"formula": "NH4HF2", "space_group": "Pmna", "share_of_atoms": 0.258, "formation_energy_eV_per_atom": -1.183, "structure_is_from": "the Materials Project"}, {"formula": "C", "share_of_atoms": 0.258}, {"formula": "N2", "space_group": "P4_2/mnm", "share_of_atoms": 0.065, "formation_energy_eV_per_atom": -0.047, "structure_is_from": "the Materials Project"}, {"formula": "Cu", "share_of_atoms": 0.032}], "energy_above_that_mixture_meV_per_atom": 200}, "measured": ["Measured at 90 K: a = 9.704 Å and c = 6.854 Å (Journal of the American Chemical Society, 2009; COD 4104361). The relaxed volume is 3.0% smaller. In the measured cell, the relaxed fractional coordinates put every atom but H within 0.10 Å of its measured place, and every H within 0.17 Å. A measured place of H is often rough, above all where it was found with X-rays, which hardly see H and put it too near the atom that it is bonded to."], "notes_on_the_results": {"notes": ["The formation energy is relative to fcc Cu, rhombohedral Sb, graphite, N₂ molecules, H₂ molecules and F₂ molecules.", "The band gap is indirect, from A to M. The least direct gap lies at A."]}, "run_times": {"relaxation_and_ground_state": ["The learned potential PET-MAD, first guess at the structure, which DFT may not use (62 atoms): 26 s on 4 vCPUs (AMD EPYC).", "r²SCAN+rVV10 single point, 8 runs (spin-polarised): from 11 s (62 atoms, 8 k-points, light settings) to 18 s (124 atoms, 6 k-points, light settings) on 16 vCPUs (AMD EPYC), summing to 1.8 min.", "r²SCAN+rVV10 single point (62 atoms, 8 k-points, light settings): 16 s on 4 vCPUs (AMD EPYC).", "r²SCAN+rVV10 relaxation, 3 runs (62 atoms, spin-polarised): from 30 s (72 k-points, 2 steps) to 62 s (72 k-points, 3 steps) on 16 vCPUs (AMD EPYC), summing to 2.1 min.", "r²SCAN+rVV10 single point with band energies, 3 runs (62 atoms, spin-polarised): from 24 s (8 k-points, bands at 12 k-points) to 89 s (72 k-points, bands at 38 k-points) on 16 vCPUs (AMD EPYC), summing to 3.1 min.", "r²SCAN+rVV10+SOC single point with band energies (62 atoms, 8 k-points, bands at 12 k-points): 49 s on 16 vCPUs (AMD EPYC).", "Together these used 2.1 vCPU-hours."]}}